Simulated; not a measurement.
{"formula": "SmSBr", "space_group": "Pmmn", "property": "relaxed structure and formation energy", "method": {"name": "r²SCAN+rVV10", "program": "our DFT code", "known_error": "On layered crystals in our tests, it missed measured formation enthalpies by 0.08 eV per atom and volumes by 1.9% on average. Its competing phases and elements may have used any of our builds. Put on one zero, their energies agreed within 0.13 meV per atom in nine of ten, but about one magnetic run in fifty ended in another state."}, "notes": ["A learned potential took the relaxation's first steps, and DFT finished it. No distortion of lower symmetry was looked for, except any that an order of spins or orbitals brings, so the crystal may be unstable against one.", "The hull is built from a list of measured and predicted phases of these elements, in the same method. Most of those were relaxed by a learned potential and then loosely by DFT, which in a few left the potential's cell as it was.", "Sm is calculated as trivalent, with its 4f electrons held in the core, so their moment and levels are left out. Its PAW file is pslibrary's, regenerated with an added f projector that was set by agreement with VASP.", "Holding 4f in the core leaves false steps in formation energy from one lanthanide to the next. The energy above the hull mostly cancels these steps. A frozen 4f shell overstates the lanthanides' contraction. In our r²SCAN tests against measured cells, insulators' volumes were typically 2% too large with Pr or Nd and 1 to 2% too small with Dy to Tm, against 0.5% too large with Y, La or Lu. Sm's empty 4f level may really lie below the conduction band, and narrow the gap.", "The gap in r²SCAN+rVV10 is usually too narrow, unless a real 4f level lies inside it."], "caution": "Some of these results are doubtful; see the notes after them.", "structure": {"origin_choice": 2, "cell": {"a": 4.197, "b": 5.446, "c": 7.956}, "sites": [["Sm", "2a", 0.25, 0.25, 0.1495], ["S", "2b", 0.25, 0.75, 0.0839], ["Br", "2b", 0.25, 0.75, 0.6039]], "relaxed_in": "r²SCAN+rVV10", "before_relaxation": {"source": "a calculated one from the Open Quantum Materials Database", "space_group": "Pmmn", "origin_choice": 2, "cell": {"a": 4.212, "b": 5.45, "c": 9.307}, "sites": [["Sm", "2a", 0.25, 0.25, 0.1307], ["S", "2b", 0.25, 0.75, 0.0693], ["Br", "2b", 0.25, 0.75, 0.6551]]}}, "values": {"formation_energy_eV_per_atom": -2.276, "energy_above_hull_meV_per_atom": 48, "band_gap_eV": 3.09, "gap_is_direct": true, "least_direct_gap_eV": 3.09, "density_g_per_cm3": 4.79, "volume_Å3_per_atom": 30.31, "magnetic_order_without_4f_moments": "none", "dimensions_of_bonding": 2, "is_polar": false, "nearest_neighbours_Å": {"Sm–S": 2.77, "Sm–Br": 2.87}, "neighbours": {"Sm": "4 S (2 at 2.77 and 2 at 2.80 Å) and 2 Br at 2.87 Å [SmS₄Br₂ octahedron, angles 83 to 97°]", "S": "4 Sm (2 at 2.77 and 2 at 2.80 Å)", "Br": "2 Sm at 2.87 Å (94° apart)"}, "lowest_mixture_of_other_formulas": [{"formula": "Sm4S3Br6", "space_group": "C2/c", "share_of_atoms": 0.722, "formation_energy_eV_per_atom": -2.271, "structure_is_by_analogy": true}, {"formula": "Sm2S3", "space_group": "Pnma", "share_of_atoms": 0.278, "formation_energy_eV_per_atom": -2.435, "structure_is_from": "the Materials Project"}], "energy_above_that_mixture_meV_per_atom": 41}, "measured": ["Measured on SmSBr (monoclinic, P21/c): density 5.35 g/cm³ (X-ray density)."], "notes_on_the_results": {"notes": ["The crystal's relaxation moved far from the starting structure.", "Through its 4 S and 2 Br, Sm shares edges with 6 Sm, and corners with 2 Sm (Sm–S–Sm 158°).", "The strongest bonds, judged by their lengths, form layers, and the shortest contact between those is Br–Br at 3.81 Å.", "The formation energy is relative to rhombohedral Sm, orthorhombic S₈ and solid Br₂.", "The crystal lies 48 meV per atom above another structure of this formula, one from the Materials Project in space group P2_1/c. That structure has a formation energy of −2.324 eV per atom and 27.0 Å³ per atom, and is listed with 12 atoms in its primitive cell. On its own mesh of k-points, that structure's gap is 2.9 eV in r²SCAN+rVV10.", "No moments survive from a start with parallel spins.", "The band gap is direct, at Γ."]}, "run_times": {"relaxation_and_ground_state": ["The learned potential PET-OMat, first guess at the structure, which DFT may not use (6 atoms): 11 s on 4 vCPUs (Intel Xeon).", "Our DFT code, r²SCAN+rVV10 single point (6 atoms, 48 k-points, spin-polarised): 14 s on 4 vCPUs (Intel Xeon).", "Our DFT code, r²SCAN+rVV10 relaxation, 2 runs (6 atoms, 48 k-points): 7 s (2 steps) and 23 s (9 steps) on 4 vCPUs (Intel Xeon).", "Our DFT code, r²SCAN+rVV10 relaxation (6 atoms, 210 k-points, 2 steps): 10 s on 16 vCPUs (Intel Xeon).", "Our DFT code, r²SCAN+rVV10 single point with band energies, 2 runs (6 atoms, 48 k-points): 8 s (bands at 4 k-points) and 16 s (bands at 87 k-points) on 4 vCPUs (Intel Xeon).", "Together these used 7.9 vCPU-minutes."]}}